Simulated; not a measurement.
{"formula": "Mn2FePt8", "space_group": "C2/m", "property": "orbital make-up of the electronic states", "method": {"name": "r²SCAN, with Löwdin's projections of the states", "program": "our DFT code", "known_error": "In our tests on 61 crystals, our DFT code and VASP agreed within 0.05 eV on a centre and 1 point on a share nine times in ten, but another choice of orbitals often changes a share by 10 to 60% of itself, and typically moves a centre by 0.1 eV, or by 0.3 for an early metal's d and 0.7 for a metal's p."}, "notes": ["Our DFT code projects the states on free atoms' orbitals, made orthogonal by Löwdin's method, and our own script averages over energy, so counts and shares are approximate.", "A shell's centre is the mean energy of the middle 80% of its filled states, over all its element's atoms, and its marks are the means around their 10% and 90% points. Its count includes its share of the bonds, so a formally empty shell has one too.", "Energies are from the Fermi level, and states are counted down to −12 eV. A shell may have gaps between its marks, so its centre is a mean and needn't be a level. Weight in a distant band can pull a mark far out, and the centre too.", "Densities of states are of both spins, and are converged to about 5%, except beside narrow peaks and in dips. Those at the Fermi level are averaged over about 0.1 eV, so beside a steep edge they take in its tail.", "The rest of the states lies in shells that aren't named, such as most elements' outer s, or in no orbital, as between the atoms. Most metals' empty p shells aren't projected on, so their neighbours' counts and shares take in part of that weight.", "These states are calculated without spin–orbit coupling, which would split Pt 5d.", "The remaining notes are on the crystal's structure and ground state.", "r²SCAN puts the magnetic metals Cr, Fe and Co too low in energy beside many of their compounds, so one that has been made can seem unstable, most of all where that element is among its competing phases.", "r²SCAN can give a metal moments that are too large, or that the real one lacks, and can choose the wrong order."], "caution": "The crystal's structure or ground state is in some doubt; see the notes after the results.", "structure": {"cell": {"a": 14.006, "b": 3.929, "c": 6.194, "beta": 106.05}, "sites": [["Mn", "4i", 0.275, 0, 0.3579], ["Fe", "2a", 0, 0, 0], ["Pt", "4i", 0.0947, 0, 0.449], ["Pt", "4i", 0.18, 0, 0.9159], ["Pt", "4i", 0.3614, 0, 0.8121], ["Pt", "4i", 0.4546, 0, 0.2724]], "relaxed_in": "r²SCAN", "starting_structure": "a calculated one from the Alexandria database"}, "values": {"filled_shells": {"Mn 3d": {"electrons_per_atom": 5.5, "centre_eV": -3.12, "lower_mark_eV": -5.3, "upper_mark_eV": -1.2}, "Fe 3d": {"electrons_per_atom": 6.4, "centre_eV": -3.94, "lower_mark_eV": -6.0, "upper_mark_eV": -1.1}, "Pt 5d": {"electrons_per_atom": 9.0, "centre_eV": -3.5, "lower_mark_eV": -6.0, "upper_mark_eV": -0.9}}, "states_at_the_fermi_level_per_eV_per_atom": 0.78, "mean_states_per_eV_per_atom_in_ranges_from_the_fermi_level": {"−1.5 to 0 eV": 0.99, "−0.3 to 0 eV": 0.75, "0 to 0.3 eV": 0.69, "0 to 1.5 eV": 0.63}, "shares_at_the_fermi_level_percent": {"Pt 5d": 70, "Fe 3d": 11, "Mn 3d": 6, "the rest": 13}, "states_at_the_fermi_level_per_eV_per_atom_of_its_element": {"Mn 3d": 0.27, "Fe 3d": 0.95, "Pt 5d": 0.75}}, "ground_state": {"method": "r²SCAN", "program": "our DFT code", "energy_above_hull_meV_per_atom": 74, "magnetic_order": "ferrimagnetic", "kind_of_order_is_decided_in_this_method": false}, "notes_on_the_results": {"notes": ["Within 1.5 eV of the Fermi level the density of states, per eV and atom and averaged over about 0.1 eV, is highest (1.37) at the lower end of that range. Within 1.5 eV of the Fermi level it is lowest (0.50) at the upper end of that range.", "The remaining notes are on the crystal's structure and ground state.", "The magnetic order is undecided, since the lowest states are too close to rank with confidence.", "In its magnetic order, a distortion shifts atoms by up to 0.02 Å, which is averaged out in the structure that is given."]}, "run_times": {"this_property": ["Our DFT code, r²SCAN single point with density of states (11 atoms, 600 k-points, 3,179-point k-mesh for the density of states, spin-polarised): 10 min on 16 vCPUs (Intel Xeon)."]}}